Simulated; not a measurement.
{"formula": "Hf12In3Al", "space_group": "P4/mmm", "property": "relaxed structure and formation energy", "method": {"name": "r²SCAN", "program": "dft", "known_error": "On alloys and other crystals with few anions or none in our tests, it missed measured formation enthalpies by 0.05 eV per atom and volumes by 1.5% on average. Its competing phases and elements may have used any of our builds. Put on one zero, their energies agreed within 0.13 meV per atom in nine of ten, but about one magnetic run in fifty ended in another state."}, "notes": ["A learned potential took the relaxation's first steps, and DFT finished it. No distortion of lower symmetry was looked for, except any that an order of spins or orbitals brings, so the crystal may be unstable against one.", "The values with spin–orbit coupling rest on a further run, with no atom moved. All the others leave it out.", "The hull is built from a list of measured and predicted phases of these elements, in the same method. Most of those were relaxed by a learned potential and then loosely by DFT, which in a few left the potential's cell as it was.", "In our tests the cohesive energies of 22 transition metals missed by 0.4 eV per atom on average, and a compound carries its elements' errors in proportion.", "The states at the Fermi level are averaged over about 0.1 eV.", "A label such as Hf1 counts that element's sites, in the structure's order.", "The formation energy is relative to hcp Hf, tetragonal In and fcc Al.", "Our list of phases has no other structure of this formula, so none was compared."], "values": {"formation_energy_eV_per_atom": -0.199, "energy_above_hull_meV_per_atom": 5, "cohesive_energy_eV_per_atom": 5.64, "band_gap_eV": 0.0, "states_at_fermi_level_per_eV_per_atom": 0.74, "unenhanced_sommerfeld_coefficient_mJ_per_K2_per_mol_of_atoms": 1.73, "density_g_per_cm3": 12.33, "volume_Å3_per_atom": 21.15, "magnetic_order": "none", "formation_energy_with_spin_orbit_eV_per_atom": -0.196, "band_gap_with_spin_orbit_eV": 0.0, "states_at_fermi_level_with_spin_orbit_per_eV_per_atom": 0.77, "dimensions_of_bonding": 3, "is_polar": false, "nearest_neighbours_Å": {"Hf–Al": 3.05, "Hf–Hf": 3.05, "Hf–In": 3.11}, "neighbours": {"Hf1, Hf3 and Hf4": "4 In at 3.11 to 3.12 Å and 8 Hf at 3.11 to 3.13 Å [cuboctahedron]", "Hf2": "8 Hf at 3.05 Å and 4 Al at 3.11 Å [cuboctahedron]", "Hf5": "8 Hf (2 at 3.05, 4 at 3.11 and 2 at 3.13 Å), 2 Al at 3.05 Å and 2 In at 3.13 Å [cuboctahedron]", "In1 and In2": "12 Hf at 3.11 to 3.13 Å [cuboctahedron]", "Al": "12 Hf (8 at 3.05 and 4 at 3.11 Å) [cuboctahedron]"}, "lowest_mixture_of_other_formulas": [{"formula": "Hf3In", "space_group": "I4/mmm", "share_of_atoms": 0.75, "formation_energy_eV_per_atom": -0.185, "structure_is_by_analogy": true}, {"formula": "Hf4Al3", "space_group": "P6/mmm", "share_of_atoms": 0.146, "formation_energy_eV_per_atom": -0.446, "structure_is_from": "the Materials Project"}, {"formula": "Hf", "share_of_atoms": 0.104}], "energy_above_that_mixture_meV_per_atom": 5}, "structure": {"cell": {"a": 4.392, "c": 17.545}, "sites": [["Hf", "1a", 0, 0, 0], ["Hf", "1b", 0, 0, 0.5], ["Hf", "2g", 0, 0, 0.2524], ["Hf", "4i", 0, 0.5, 0.1263], ["Hf", "4i", 0, 0.5, 0.3795], ["In", "1c", 0.5, 0.5, 0], ["In", "2h", 0.5, 0.5, 0.2525], ["Al", "1d", 0.5, 0.5, 0.5]], "relaxed_in": "r²SCAN", "before_relaxation": {"source": "a calculated one from the Alexandria database", "space_group": "P4/mmm", "cell": {"a": 4.408, "c": 17.583}, "sites": [["Hf", "1a", 0, 0, 0], ["Hf", "1b", 0, 0, 0.5], ["Hf", "2g", 0, 0, 0.2525], ["Hf", "4i", 0, 0.5, 0.1263], ["Hf", "4i", 0, 0.5, 0.3797], ["In", "1c", 0.5, 0.5, 0], ["In", "2h", 0.5, 0.5, 0.2525], ["Al", "1d", 0.5, 0.5, 0.5]]}}, "notes_on_the_results": {"notes": ["The relaxed crystal is itself among the listed phases, one from Alexandria.", "No lower state came from starting with parallel or opposed spins."]}, "run_times": {"relaxation_and_ground_state": ["The learned potential PET-MAD, first guess at the structure, which DFT may not use (16 atoms): 14 s on 4 vCPUs (AMD EPYC).", "r²SCAN single point, 13 runs (16 atoms): from 21 s (98 k-points, light settings) to 2.0 min (98 k-points, spin-polarised, light settings) on 4 vCPUs (Intel Xeon), summing to 12 min.", "r²SCAN single point, 2 runs (16 atoms): 15 s (98 k-points, spin-polarised, light settings) and 24 s (676 k-points) on 16 vCPUs (Intel Xeon).", "r²SCAN relaxation (16 atoms, 144 k-points, 4 steps): 20 s on 16 vCPUs (Intel Xeon).", "r²SCAN single point with band energies (16 atoms, 243 k-points, bands at 100 k-points): 23 s on 16 vCPUs (Intel Xeon).", "r²SCAN single point with density of states (16 atoms, 50 k-points, 400-point k-mesh for the density of states): 15 s on 16 vCPUs (Intel Xeon).", "r²SCAN+SOC single point with density of states (16 atoms, 50 k-points, 400-point k-mesh for the density of states): 51 s on 16 vCPUs (Intel Xeon).", "Together these used 87 vCPU-minutes."]}}